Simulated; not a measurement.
{"formula": "Li3MnNbO6", "space_group": "C2", "property": "effective masses", "method": {"name": "r²SCAN+U without spin–orbit coupling or phonons, as the bare bands' conductivity masses, averaged over each edge's carriers at 300 K", "program": "The DFT code and BoltzTraP2 26.3.1"}, "notes": ["A carrier's mass is the harmonic mean over directions.", "The distance to the next band is the least at one k-point, among the states within 0.1 eV of the edge.", "A density-of-states mass is that of one band with both spins which would hold as many carriers.", "The moments are held in their order, which a real crystal may have lost at 300 K. Another order, even of nearly the same energy, can halve or double a heavy mass.", "These masses can depend strongly on the U, and with the same U two codes differed by a quarter in one of our tests. Real carriers in such a crystal may hop as small polarons, which are left out.", "Coordinates of k are in the reciprocal axes of the conventional cell.", "The remaining notes are on the crystal's structure and ground state.", "In our tests on oxides, the gap in r²SCAN with a U missed measured ones by 0.5 eV on average, and was about as often too wide as too narrow.", "r²SCAN+U can choose the wrong magnetic order, or give one to a crystal that really has none."], "caution": "Some of these results are doubtful; see the notes after them.", "structure": {"cell": {"a": 5.088, "b": 8.849, "c": 5.085, "beta": 109.7}, "sites": [["Li", "2a", 0, 0, 0], ["Li", "2a", 0, 0.3031, 0], ["Li", "2a", 0, 0.6846, 0], ["Mn", "2b", 0, 0.8219, 0.5], ["Nb", "2b", 0, 0.4879, 0.5], ["O", "4c", 0.2015, 0.6586, 0.7395], ["O", "4c", 0.2253, 0.8414, 0.268], ["O", "4c", 0.2417, 0.4602, 0.268]], "relaxed_in": "r²SCAN+U (U = 1.7 eV on Mn)", "starting_structure": "a calculated one from the Open Quantum Materials Database"}, "values": {"electron_mass_mₑ": 3.1, "electron_masses_by_direction_mₑ": {"at 12° from the normal to the bc plane": 2.4, "along b": 2.6, "at 12° from c": 6.5}, "electron_density_of_states_mass_mₑ": 3.6, "effective_density_of_conduction_states_at_300_K_per_cm3": 1.7e+20, "conduction_bottom_at": "near k = (0.68, 0, −0.32)", "distance_to_the_next_conduction_band_of_its_spin_eV": 0.15, "distance_to_the_conduction_bottom_of_the_other_spin_eV": 0.84, "hole_mass_mₑ": 3.3, "hole_masses_by_direction_mₑ": {"along b": 2.5, "at 19° from the normal to the ab plane": 2.8, "at 19° from a": 6.5}, "hole_density_of_states_mass_mₑ": 3.3, "effective_density_of_valence_states_at_300_K_per_cm3": 1.5e+20, "valence_top_at": "near k = (0.26, 1, −0.15)", "distance_to_the_next_valence_band_of_its_spin_eV": 0.14, "distance_to_the_valence_top_of_the_other_spin_eV": 0.31}, "ground_state": {"method": "r²SCAN+U", "program": "dft", "energy_above_hull_meV_per_atom": 54, "magnetic_order": "ferromagnetic", "kind_of_order_is_decided_in_this_method": false}, "notes_on_the_results": {"notes": ["HSE06 puts the valence top at zone-boundary point k = (0, 1, 0), so the holes' masses may differ from these.", "The remaining notes are on the crystal's structure and ground state.", "The magnetic order is undecided, since the lowest states are too close to rank with confidence.", "The gap depends on the order: in r²SCAN+U and on the same k-points, another state, with opposed spins and no net moment, has a gap that is 0.21 eV wider."], "on_the_method": {"known_error": "We have no test on magnets or on bands as narrow as its electrons' and holes', whose masses depend strongly on the functional and the U, and whose real carriers often hop as small polarons."}}, "run_times": {"this_property": ["r²SCAN+U single point with band energies, 5 runs (11 atoms, 8×8×8 k-mesh, spin-polarised): from 18 s (bands at 283 k-points) to 74 s (bands at 320 k-points) on 16 vCPUs, summing to 2.7 min.", "BoltzTraP2, band interpolation and Boltzmann transport (11 atoms, 8 bands, 393 irreducible k-points): 6 s on 4 vCPUs (AMD EPYC).", "Together these used 44 vCPU-minutes."]}}